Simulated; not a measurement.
{"formula": "Mg2MoO4(SeO3)", "space_group": "P2_1", "property": "large polarons", "method": {"name": "r²SCAN, by Fröhlich's model and Feynman's solution of it, from the band masses, the Born charges and the vibrations at Γ", "program": "dft", "known_error": "In our tests on six simple semiconductors and halides, the electrons' coupling lay within 20% of the value that follows from measurements in five (listed by Devreese, arXiv:cond-mat/0004497) and was half of it in CuCl (whose measured phonon we took from memory), and holes, edges of d or f bands and compounds of Pb, Bi or Po weren't tested."}, "notes": ["Spin–orbit coupling is left out. Where an edge is made of the levels of Se, other than s levels, it can change that carrier's mass severalfold, and the other values change with the mass.", "Masses are in electron masses, at the polar phonons' energy from each band edge, and α is the Fröhlich coupling. The model leaves out short-range forces, which can trap a carrier whatever its α.", "Here k is in the reciprocal vectors of the cell that is given.", "The remaining notes are on the crystal's structure and ground state.", "In a wide-gap oxide of Ti, V, Nb, Ta, Mo or W, the gap in r²SCAN is typically 0 to 15% below the measured edge of absorption, by our tests."], "caution": "Some of these results are doubtful; see the notes after them.", "structure": {"cell": {"a": 5.259, "b": 8.415, "c": 6.943, "beta": 97.98}, "sites": [["Mg", "2a", 0.0386, 0, 0.2677], ["Mg", "2a", 0.4356, 0.8242, 0.0109], ["Mo", "2a", 0.4168, 0.3283, 0.4861], ["Se", "2a", 0.0391, 0.1293, 0.8781], ["O", "2a", 0.1604, 0.6592, 0.949], ["O", "2a", 0.1888, 0.3107, 0.8736], ["O", "2a", 0.1999, 0.4781, 0.5301], ["O", "2a", 0.254, 0.1461, 0.4573], ["O", "2a", 0.2651, 0.0346, 0.0375], ["O", "2a", 0.3276, 0.8202, 0.3106], ["O", "2a", 0.4693, 0.8696, 0.7339]], "relaxed_in": "r²SCAN", "starting_structure": "a guess, made by putting other elements into another crystal's structure, and relaxing or resizing it with learned potentials"}, "values": {"electron_frohlich_coupling": null, "electron_polaron_binding_meV": null, "electron_polaron_mass_m_e": null, "hole_frohlich_coupling": 4.25, "hole_polaron_binding_meV": 285, "hole_polaron_mass_m_e": 7.4, "mean_longitudinal_polar_phonon_meV": 63}, "ground_state": {"method": "r²SCAN", "program": "dft", "energy_above_hull_meV_per_atom": 5, "magnetic_order": "none"}, "notes_on_the_results": {"notes": ["ε∞ is 3.06 and ε₀ is 6.77, and 1/ε∞ − 1/ε₀, as a mean over directions, is 0.179. The longitudinal polar modes that screen most lie between 25 and 117 meV. One mean stands for them only roughly.", "Electrons, at the zone-boundary point k = (0, 0.5, 0.5): the conductivity mass is 11, and α uses ⟨√m⟩² = 13, over 2 bands. Summed over the polar modes, α is 10.11, and with a mean phonon of 63 meV the length √(ħ/2mω) is 2.1 Å. The polaron is bound by 862 meV, and its mass is 4700. With the band's anisotropy, the coupling is taken to add to the polaron's mass as α = 13.04 would in a round band. The bands' mixing, which is left out, would make the polaron heavier. By direction and band, the masses run from about 5.1 to 82 or more, so one mass stands for them only roughly. The polaron's binding and mass are unsure, since so strongly coupled a carrier may well trap itself and hop, which a large polaron's model doesn't describe. None of these numbers for the electrons counts as a value, since in r²SCAN another valley at Γ, or a flat stretch of the band, lies within 0.05 eV of their edge, and the model leaves that out.", "Holes, at the zone-boundary point k = (0.5, 0, −0.5): the conductivity mass is 2.2, and α uses ⟨√m⟩² = 2.4. Summed over the polar modes, α is 4.25, and with a mean phonon of 63 meV the length √(ħ/2mω) is 5.0 Å. The polaron is bound by 285 meV, and its mass is 7.4. With the band's anisotropy, the coupling is taken to add to the polaron's mass as α = 4.69 would in a round band. By direction and band, the masses run from about 1.2 to 3.8 or more, so one mass stands for them only roughly. So heavy a carrier, with so short a length, may really be a small polaron, which this model doesn't describe."]}, "run_times": {"this_property": ["r²SCAN DFPT Γ-point phonons, permittivity and Born charges with their ground state (22 atoms, 36 k-points, further k-points of its own for the field's response): 1.7 min on 16 vCPUs (Intel Xeon).", "r²SCAN single point with band energies, 2 runs (22 atoms, 36 k-points, bands at 105 k-points): 24 s each on 16 vCPUs.", "r²SCAN single point with band energies, 5 runs (22 atoms, 36 k-points): from 15 s (bands at 10 k-points) to 54 s (bands at 15 k-points) on 4 vCPUs (Intel Xeon), summing to 2.9 min.", "Together these used 52 vCPU-minutes."]}}